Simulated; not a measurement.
{"formula": "Ti2Ru5GeB2", "space_group": "P4/mbm", "property": "plasma frequency and Fermi velocity", "method": {"name": "r²SCAN", "program": "The DFT code and BoltzTraP2 26.3.1", "known_error": "In our tests on 28 metals, its plasma frequencies missed the measured ones by 13% in the median and were mostly too high, most of all in the magnets Fe and FeSn, at 1.7 and 2.6 times the measured."}, "notes": ["BoltzTraP2 interpolated the bands from 230 irreducible k-points. The sums over the Fermi surface are at 300 K, without spin–orbit coupling. The plasma frequency is Drude's, unscreened. All electrons are taken to have one mean free path λ, which isn't calculated. Correlations that make electrons heavier are left out."], "values": {"plasma_frequency_eV": 3.32, "rms_fermi_velocity_1e5_m_per_s": 3.42, "resistivity_times_mean_free_path_1e-16_ohm_m2": 17.1, "lowest_plasma_frequency_eV": 2.08, "highest_plasma_frequency_eV": 4.95, "resistivity_times_mean_free_path_along_best_axis_1e-16_ohm_m2": 8.69, "resistivity_times_mean_free_path_along_worst_axis_1e-16_ohm_m2": 33.3}, "structure": {"cell": {"a": 9.15, "c": 2.972}, "sites": [["Ti", "4g", 0.1745, 0.6745, 0], ["Ru", "2c", 0, 0.5, 0.5], ["Ru", "8j", 0.0725, 0.2122, 0.5], ["Ge", "2a", 0, 0, 0], ["B", "4g", 0.3751, 0.8751, 0]], "relaxed_in": "r²SCAN", "starting_structure": "a calculated one from the Alexandria database"}, "ground_state": {"method": "r²SCAN", "program": "dft", "energy_above_hull_meV_per_atom": 0, "magnetic_order": "none"}, "notes_on_the_results": {"notes": ["The plasma frequency is 2.08 eV in the ab plane and 4.95 along c, with a root mean square of 3.32. On their own k-mesh, these sums have 0.45 states per eV and atom at the Fermi level.", "The resistivity times λ is 33.3 × 10⁻¹⁶ Ω m² in the ab plane and 8.69 along c, with a harmonic mean of 17.1."]}, "run_times": {"this_property": ["r²SCAN single point with band energies, 5 runs (20 atoms, 162 k-points): from 11 s (bands at 45 k-points) to 62 s (bands at 320 k-points) on 16 vCPUs, summing to 2.4 min.", "BoltzTraP2, band interpolation and Boltzmann transport, 3 runs (20 atoms): from 4 s (10 bands, 45 irreducible k-points) to 5 s (11 bands, 230 irreducible k-points) on 4 vCPUs (AMD EPYC), summing to 13 s.", "Together these used 39 vCPU-minutes."]}}